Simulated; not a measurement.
{"title": "Br* + H* → HBr(g), at the two atoms of one dimer (Si–Br and Ge–H) on Si(001)-2×1", "sort": "recombinative desorption", "process": "epitaxy on Si from the vapour, or its doping, pretreatment or contamination", "equation": "Br* + H* → HBr(g)", "surface": "Si(001)-2×1: rows of dimers, eight to a cell. It is clean but for the reacting site. The site is the two atoms of one dimer (Si and Ge), of which the first bears Br and the second H. In the equation, * marks a group on the surface.", "series": [{"series": "recombinative desorption, as the reaction changes (crystal: Si; face: (001)-2×1; cover of the other sites: none; site: the two atoms of one dimer; site's atoms: Si and Ge)", "what_changes": "the reaction", "here": "Br* + H* → HBr(g), at the two atoms of one dimer (Si–Br and Ge–H)"}, {"series": "recombinative desorption, as the site's atoms change (reaction: Br* + H* → HBr(g); crystal: Si; face: (001)-2×1; cover of the other sites: none; site: the two atoms of one dimer)", "what_changes": "the site's atoms", "here": "at the two atoms of one dimer (Si–Br and Ge–H)"}, {"series": "recombinative desorption, as the face changes (reaction: Br* + H* → HBr(g); crystal: Si; cover of the other sites: none; site's atoms: Si and Ge)", "what_changes": "the face", "here": "(001)-2×1, at the two atoms of one dimer (Si–Br and Ge–H)"}, {"series": "recombinative desorption, as the cover of the other sites changes (reaction: Br* + H* → HBr(g); crystal: Si; face: (001)-2×1; at the two atoms of one dimer (Si–Br and Ge–H))", "what_changes": "the cover of the other sites", "here": "none"}, {"series": "recombinative desorption, as the site changes (reaction: Br* + H* → HBr(g); crystal: Si; face: (001)-2×1; cover of the other sites: none; site's atoms: Si and Ge)", "what_changes": "the site", "here": "at the two atoms of one dimer (Si–Br and Ge–H)"}], "method": {"slab": "The slab has 7 atomic layers, and was built at the bulk's r²SCAN+rVV10 lattice constants. Its lowest two layers are held, as is the underside's ending of H. The top's reconstruction and cover were chosen, and weren't tested against others. For this record DFT relaxed all but the 64 held atoms of the slab's 146 (GeSi₁₁₁H₃₃Br), in a periodic cell of 15.37 by 15.37 Å at 90° (2.36 nm²) that is 25 Å high.", "dft": "Plane-wave PAW DFT in our DFT code, with a cutoff of 510 eV (around which the plane waves fade out), the single k-point (0.25, 0.25), Gaussian smearing of 0.02 eV and a dipole correction. Each gas is one molecule in a box, at the same cutoff. Structures were converged on r²SCAN+rVV10's own forces, to 0.03 eV/Å unless a doubt says otherwise, by our optimiser, in which a learned potential only chooses the next point. Each energy is then a single point with a search for lower electronic states, magnetic ones included. The values in HSE06-D3(BJ), rev-vdW-DF2 and RPBE are such single points on r²SCAN+rVV10's structures, and not those methods' own minima or saddles. RPBE has no dispersion term, so can put a state that dispersion binds, as it does a large adsorbed molecule, far too high.", "search": "Paths were searched with the potential PET-MAD (PET-MAD-S 1.6, learned from r²SCAN without spin), with D3(BJ) added. From 3 choices of reacting atoms it relaxed 189 poses with the bonds half made, tried to climb from 3 of them to saddles, and drove the bonds from 20 other starts, and found 18 paths, repeats included. 2 of the lowest paths were then tried in DFT. The record gives one that runs downhill from the gas if there is one, and otherwise the lowest, preferring those without side reactions. A lower path, or another reaction altogether, may exist.", "zero_point_terms": "They are harmonic, from the vibrations of 8 atoms at and around the reacting bonds, with all the others held. Each is for r²SCAN+rVV10's own states, and needn't suit a method whose value is between others."}, "known_errors": ["This sort of step missed our check against measurements. Against 6 measured barriers to the desorption of H₂ from Si, Ge and diamond, and of HCl and HBr from Ge, with zero-point terms added and the lowest of our mechanisms for each, r²SCAN+rVV10 was off by 0.33 eV on average (15% of their mean size), and too high in 4. On the same structures the error was 0.34 eV (15%) in HSE06-D3(BJ), 0.43 eV (19%) in rev-vdW-DF2, 0.49 eV (21%) in RPBE. Of 8 differences over 0.3 eV between those cases, r²SCAN+rVV10 had the right sign in 8, and was off by 0.63 eV (39%) on average. Most of the references rest on desorption peaks with an assumed prefactor, and are uncertain by about 15%. The largest misses, on diamond, are each for one mechanism. ", "In 94 random steps of this kind, a second search with two to four times the tries found a path more than 0.1 eV lower, or one with no barrier, in 6, where barriers averaged 1.0 eV. Six slower ones hadn't ended, and neither search can find a mechanism that wasn't among its routes.", "On our structures, mostly of non-metals, VASP's single points repeated 133 of r²SCAN+rVV10's barriers to 0.008 eV on average (1% of their mean size), and 159 reaction energies to 0.012 eV (1%). A finer k-mesh moved such values by under 0.01 eV on average (under 1%), and by 0.17 eV at most.", "Energies are electronic ones, extrapolated to no smearing, with no zero-point, thermal or entropy terms and no spin–orbit coupling. They hold for this slab and coverage, and the slab's size wasn't varied for this case."], "doubts": ["Some of these results are doubtful; see the notes after them."], "reacting_bonds": {"site_and_mechanism": "the two groups join and leave", "bonds_to_form": ["Br146–H145"], "bonds_to_break": ["Ge12–H145"], "pairs_that_the_search_drew_together": ["Si11–H145"], "bonds_free_to_break_or_stay": ["Si11–Br146"]}, "outcome": "No saddle was found. The atoms were dragged into the product's bonding, and fell out of it when they were let go. So as far as it was followed, the step needs only the rise to the products apart. The rest of the way to the gas wasn't calculated.", "values": [{"quantity": "rise with no saddle", "definition": "The energy of the products apart less that of the surface before the step. r²SCAN+rVV10 found no saddle on the way. The other methods didn't test for one.", "eV": {"r²SCAN+rVV10": 2.55, "HSE06-D3(BJ)": 2.54, "rev-vdW-DF2": 2.23, "RPBE": 1.87}, "agreement": "The slab's 3 methods with dispersion span 0.32 eV, or 13% of r²SCAN+rVV10's value.", "zero_point_term_to_add_eV": {"r²SCAN+rVV10": -0.08}}, {"quantity": "reaction energy", "definition": "The energy of the products apart less that of the surface before the step. It's negative where the step releases energy. The surface after is the lowest of 3 relaxed forms.", "eV": {"r²SCAN+rVV10": 2.55, "HSE06-D3(BJ)": 2.54, "rev-vdW-DF2": 2.23, "RPBE": 1.87}, "agreement": "The slab's 3 methods with dispersion agree on the sign, and span 0.32 eV, or 13% of r²SCAN+rVV10's value. RPBE, without dispersion, has the same sign as r²SCAN+rVV10.", "zero_point_term_to_add_eV": {"r²SCAN+rVV10": -0.08}}], "notes": ["HSE06-D3(BJ)'s values are less sure, since the program warned of the surface before the step and the surface after the step (dispersion reference change)."], "states": {"about": "All of these are r²SCAN+rVV10's, unless a key names another method. An atom's number is its place in the cell, and a bonded neighbour is any atom within about 1.3 times the sum of the covalent radii, which at a saddle can be a mere contact. Energies count from the surface before the step, with any arriving gas far away. Stiff vibrations are the harmonic ones above 1300 cm⁻¹, of the atoms around the reacting bonds alone. Bader's charges are left out where their basins were doubtful, and on a slab with covalent bonds between like atoms, where their signs can mislead. Löwdin's are on another scale, and are too positive by the electrons that their orbitals miss, as their mean shows. A slab's gap and edges are those of the whole thin slab at its k-points, surface states and underside included, so they aren't the material's own. Those points omit Γ, so they can overstate even the slab's gap, and serve only to compare states. Where a molecule has no bound empty level, its LUMO is a state of its box. The dipole is the whole cell's, and is positive where its positive end is on top.", "in_order": [{"state": "the surface before the step", "is": "a minimum", "energy_eV": 0.0, "lengths_Å": {"Br146–H145": 3.89, "Ge12–H145": 1.53, "Si11–H145": 3.28, "Si11–Br146": 2.25}, "stiff_vibrations_per_cm": [2075], "bonded_neighbours_Å": {"Si11": "Br146 2.25, Si23 2.35, Si27 2.36, Ge12 2.44", "Ge12": "H145 1.53, Si28 2.40, Si24 2.40, Si11 2.44", "H145": "Ge12 1.53", "Br146": "Si11 2.25"}, "loewdin_charges_e": {"Si11": 0.33, "Ge12": 0.03, "H145": 0.0, "Br146": -0.19, "mean of all atoms": 0.04}, "gap_eV": {"r²SCAN+rVV10": 0.64, "HSE06-D3(BJ)": 1.02}, "band_edges_from_the_vacuum_eV": {"r²SCAN+rVV10": {"highest_filled": -5.4, "lowest_empty": -4.76}, "HSE06-D3(BJ)": {"highest_filled": -5.58, "lowest_empty": -4.55}}, "dipole_e_Å": -0.38}, {"state": "the path's start", "is": "a minimum", "energy_eV": 0.0, "lengths_Å": {"Br146–H145": 3.89, "Ge12–H145": 1.53, "Si11–H145": 3.28, "Si11–Br146": 2.25}}, {"state": "the path's end", "is": "no minimum, but the point to which the atoms were dragged", "energy_eV": 2.06, "lengths_Å": {"Br146–H145": 1.8, "Ge12–H145": 2.05, "Si11–H145": 2.19, "Si11–Br146": 2.35}}, {"state": "the surface after the step", "is": "a minimum", "bonded_neighbours_Å": {"Si11": "Si27 2.33, Si23 2.33, Ge12 2.45", "Ge12": "Si11 2.45, Si24 2.47, Si28 2.47"}, "loewdin_charges_e": {"Si11": 0.27, "Ge12": -0.16, "mean of all atoms": 0.04}, "gap_eV": {"r²SCAN+rVV10": 0.59, "HSE06-D3(BJ)": 0.97}, "band_edges_from_the_vacuum_eV": {"r²SCAN+rVV10": {"highest_filled": -5.33, "lowest_empty": -4.74}, "HSE06-D3(BJ)": {"highest_filled": -5.49, "lowest_empty": -4.53}}, "dipole_e_Å": -0.3}, {"state": "the leaving gas", "is": "a molecule of HBr", "lengths_Å": {"Br146–H145": 1.42}, "stiff_vibrations_per_cm": [2637], "bonded_neighbours_Å": {"H145": "Br146 1.42", "Br146": "H145 1.42"}, "loewdin_charges_e": {"H145": 0.22, "Br146": -0.14, "mean of all atoms": 0.04}, "homo_lumo_gap_eV": {"r²SCAN+rVV10": 6.8, "HSE06-D3(BJ)": 7.32}}]}, "structures": {"about": "Positions in Å of the reacting groups and the atoms that hold them, with the vacuum along +z. The slab is periodic in its plane, so two bonded atoms may be printed a cell apart. The minima and saddles are r²SCAN+rVV10's.", "the path's start": "Si11 8.45 7.69 14.98; Ge12 10.89 7.69 15.02; Si23 7.79 5.79 13.74; Si24 11.42 5.69 13.80; Si27 7.79 9.58 13.74; Si28 11.42 9.69 13.80; H145 11.36 7.69 16.48; Br146 7.51 7.69 17.02", "the surface after the step": "Si11 8.65 7.69 14.56; Ge12 10.95 7.69 15.41; Si23 7.78 5.67 13.80; Si24 11.44 5.87 13.81; Si27 7.78 9.70 13.80; Si28 11.44 9.51 13.81"}, "notes_on_the_results": {"doubts": ["Another proposed path, which might be lower, came to nothing in DFT. The path has a hump, at which no saddle was found."]}, "run_times": ["relaxations with the learned potential PET-MAD and D3(BJ) (146 atoms): 63 s on 8 vCPUs (AMD EPYC).", "r²SCAN+rVV10 relaxation in our DFT code, with the learned potential PET-MAD choosing the steps, 6 runs (144 to 146 atoms): 69 to 148 s each on 16 vCPUs (AMD EPYC).", "r²SCAN+rVV10 single point in our DFT code, with a search for lower electronic states, 9 runs (144 to 146 atoms): 137 to 681 s each on 16 vCPUs (AMD EPYC, Intel Xeon, Intel Xeon Platinum 8488C).", "search for the step's paths with the learned potential PET-MAD and D3(BJ) (146 atoms): 4,254 s on 16 vCPUs (AMD EPYC).", "r²SCAN+rVV10 search for saddles and their ends in our DFT code, with the learned potential PET-MAD choosing the steps (146 atoms): 10,569 s on 16 vCPUs (AMD EPYC).", "r²SCAN+rVV10 relaxation of a molecule in our DFT code, with the learned potential PET-MAD choosing the steps (2 atoms): 15 s on 8 vCPUs (AMD EPYC).", "r²SCAN+rVV10 single point of a molecule in our DFT code, with a search for lower electronic states (2 atoms): 17 s on 8 vCPUs (AMD EPYC).", "rev-vdW-DF2 single point of a molecule in our DFT code, with a search for lower electronic states (2 atoms): 13 s on 8 vCPUs (AMD EPYC).", "RPBE single point of a molecule in our DFT code, with a search for lower electronic states (2 atoms): 7 s on 8 vCPUs (AMD EPYC).", "HSE06-D3(BJ) single point of a molecule in our DFT code, with a search for lower electronic states (2 atoms): 14 s on 8 vCPUs (AMD EPYC).", "rev-vdW-DF2 single point in our DFT code, with a search for lower electronic states, 2 runs (144 to 146 atoms): 87 to 117 s each on 16 vCPUs (AMD EPYC, Intel Xeon 6975P-C).", "RPBE single point in our DFT code, with a search for lower electronic states, 2 runs (144 to 146 atoms): 58 to 167 s each on 16 vCPUs (AMD EPYC, Intel Xeon Platinum 8175M).", "HSE06-D3(BJ) single point in our DFT code, with a search for lower electronic states (146 atoms): 917 s on 16 vCPUs (Intel Xeon 6975P-C).", "HSE06-D3(BJ) single point in our DFT code, with a search for lower electronic states (144 atoms): 19 s on one H200.", "r²SCAN+rVV10 force constants by finite differences in our DFT code, 2 runs (144 to 146 atoms): 362 to 1,026 s each on 16 vCPUs (AMD EPYC, Intel Xeon).", "r²SCAN+rVV10 force constants by finite differences in our DFT code (2 atoms): 25 s on 8 vCPUs (AMD EPYC)."]}